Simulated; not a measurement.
{"formula": "Rb3PdH5", "space_group": "P4/mbm", "property": "point defect", "of": {"defect": "Na on Rb's site", "site": ["Rb", "4h", 0.1841, 0.6841, 0.5]}, "method": {"name": "r²SCAN supercell at one k-point, searched from several starting structures in PBEsol, corrected for its size, and set against HSE06's band edges", "program": "VASP 6.6.1, with our DFT code for the band edges and the permittivity, and pydefect 0.10.1 for the correction"}, "notes": ["The remaining notes are on the crystal's structure and ground state.", "The gap in r²SCAN is typically 20 to 30% too narrow, by our tests."], "caution": "Some of these results are doubtful; see the notes after them.", "structure": {"cell": {"a": 7.727, "c": 6.024}, "sites": [["Rb", "2a", 0, 0, 0], ["Rb", "4h", 0.1841, 0.6841, 0.5], ["Pd", "2d", 0, 0.5, 0], ["H", "2b", 0, 0, 0.5], ["H", "8k", 0.3922, 0.8922, 0.1911]], "relaxed_in": "r²SCAN", "starting_structure": "a measured one, of the deuterated compound, from the Crystallography Open Database"}, "values": {"host_band_gap_eV": 3.8, "stable_charges": [2, 0], "transition_levels": [{"charges": "+2/0", "above_valence_band_eV": 1.27, "below_conduction_band_eV": 2.53}], "formation_energy_with_fermi_level_at_valence_band_top_eV": {"+2": -2.27, "0": 0.28, "-1": 4.21, "-2": 8.4}, "formation_energy_with_fermi_level_in_mid_gap_eV": 0.28, "growth_for_these_energies": {"chemical_potentials_from_elements_at_0_K_eV": {"Na": -0.1, "Rb": -0.03}, "in_equilibrium_with": ["solid RbH from the Materials Project", "solid Na₂PdH₂ from the Materials Project", "solid Rb₂PdH₂ (structure by analogy)"]}}, "ground_state": {"method": "r²SCAN", "program": "our DFT code", "energy_above_hull_meV_per_atom": 0, "magnetic_order": "none"}, "notes_on_the_results": {"notes": ["Charges from +2 to −2 were calculated, in a supercell of 54 atoms whose images lie 9.8 Å apart. There, at one mean-value k-point, away from Γ, VASP relaxed 19 defect structures with PBEsol, and then, with r²SCAN, the best at each charge that the defect held. A relaxation stops, often at its first step in the second functional, once it is predicted to gain under 4 meV more in the first or 8 meV in the second, and that gain is counted. One that runs out of steps may have up to 50 meV left. The size correction (after Kumagai and Oba) uses a static permittivity of 7.9 to 8.9 by axis. Of two sites it is on the one that is lowest at a charge of 0, by 0.31 eV in PBEsol. Its other charges were started only there, and on another site its levels may differ.", "Aligned by the mean electrostatic potential, HSE06's valence-band top lies 0.47 eV below r²SCAN's, and its conduction-band bottom 0.28 eV above r²SCAN's, whose gap is 3.05 eV with the supercell's settings. Unless it is said below, a deep level stays put while those edges move, so its depth changes by that edge's shift.", "The level (+2/0) takes more than one electron at once (negative U), and there the charge +1 lies 0.90 eV higher with its hole self-trapped (and its self-interaction taken out). No negative state was found to be stable in the gap (though the crossing (0/−1) lies only 0.12 eV inside the conduction band).", "At a charge of 0, it has 8 H at 2.48 to 3.13 Å, where Rb had 8 H at 2.83 to 2.98 Å. At a charge of +2, it has 5 H at 2.23 to 2.42 Å, where Rb had 8 H at 2.83 to 2.98 Å (of which 3 H are now 3.09 to 3.30 Å away), and lies 0.6 Å off the site, and one H atom has moved 3.3 Å off its site.", "At a charge of −2 it or the atoms near it can rearrange, but the best such structure that was found misses being stable by 0.51 eV where it comes nearest: it has 6 H at 2.31 to 3.12 Å, where Rb had 8 H at 2.83 to 2.98 Å (of which 2 H are now 3.21 to 3.24 Å away), and lies 0.3 Å off the site, and one H atom has moved 0.8 Å towards the defect's site.", "By these energies the crystal can't form from H₂ at 1000 K and 1 bar (−0.71 eV for H), so the growth that needs the least of that gas is taken, whether or not it is the best.", "These further numbers aren't settled. The distortion that traps the hole costs 0.75 eV, so that its light would peak at 2.67 eV.", "With the Fermi level at the valence-band top, the formation energy is −0.09 eV at a charge of +1. By these runs that charge is never stable.", "With the Fermi level less than 1.13 eV above the valence-band top its energy is below zero, so it would form until it had pushed the Fermi level back.", "At a charge of −1, where it isn't stable, the last carriers may be the band's own, which only so small a cell holds near the defect. An electron that might trap itself beside it wasn't sought. This Na has no valence electron left to give once the defect's charge is 0, so at +2 the further holes are on the host's atoms. Only the nearest neighbours are listed, so longer bonds may be left out. In such a compound of Pd, HSE06's gap may be too wide as well as too narrow, and the levels' depths err with it. The edges' error also passes into the formation energies of charged states, and of those with a shallow or localised carrier."], "on_the_method": {"known_error": "This sort of defect wasn't checked systematically, but donors' levels deeper than 0.1 eV were 0.4 eV from measured ones on average, and anion vacancies' 0.6 eV; formation energies were 0.5 eV off for Schottky and Frenkel pairs, nearly all in halides, and a like calculation of neutral oxygen vacancies was 0.8 eV off."}}, "run_times": {"this_property": ["Our DFT code, r²SCAN single point (18 atoms, 36 k-points): 14 s on 4 vCPUs (Intel Xeon).", "Our DFT code, HSE06 single point with band energies (18 atoms, 3×3×3 k-mesh, bands at 2 k-points): 23 s on 16 vCPUs (AMD EPYC).", "Our DFT code, r²SCAN single point with band energies (18 atoms, 54 k-points, bands at 4 k-points): 17 s on 4 vCPUs (Intel Xeon).", "Our DFT code, r²SCAN DFPT Γ-point phonons, permittivity and Born charges with their ground state (18 atoms, 36 k-points, further k-points of its own for the field's response): 17 s on 16 vCPUs (AMD EPYC).", "pydefect, finite-size charge corrections, 22 runs: 2 to 4 s each on 4 vCPUs (AMD EPYC), summing to 49 s.", "Its runs, timed or not, include those on the perfect crystal, and any on an element, but not those behind its hull of competing phases."]}}